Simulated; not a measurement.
{"material": "amorphous SiO₂/largely crystalline HfO₂ with an oxide layer of Ta, at 3.6×10¹⁴ cations/cm²", "family": "thinner and thicker dipole layers between amorphous silica and largely crystalline hafnia", "design": {"dopant": "Ta", "codopant": null, "share": 50, "cations": 4}, "added_cations_1e14_per_cm2": {"Ta": 3.63}, "method": "Learned potentials made this structure. NEP89 quenched the two films, and PET-MAD relaxed them, and then, with every mass set to 25 u, melted the middle of the stack at 5000 K, held it at 3200 K for 4.5 ps, cooled it to 1400 K in 9 ps and then to 100 K, and relaxed it. r²SCAN at 500 eV (PAW, Γ point, dipole correction) then relaxed it for up to 12 steps, towards 0.12 eV/Å. Atoms tagged 0 stayed where the potentials put them, and those tagged 2 moved as one body. The undoped stacks' and crystalline oxides' values were calculated beforehand in the DFT code, with the same PAW files. A threshold shift is the vacuum step of a blank, which is the same stack with a layer of HfO₂, less this stack's. The blank's layer has as many cations as this one. What HSE06 adds to the blank is taken from a blank with eight. No cell was tested for whether bonds still join the silica to the hafnia.", "check_against_measurements": "At this dose the method failed its check. With La, Al and Y, mean shifts from the blank were 0.165 V off, where predicting no shift gives 0.166, though the three came out in the measured order. From the stack with no layer, which wasn't the check's zero, they were 0.05 V off. The measured values were interpolated or scaled from other doses, and the other elements and quantities are unchecked at this one. Measured with Ta alone, in other stacks: about +0.1 V from a cap of unknown dose (Sato et al., VLSI Symposium 2008).", "limits": "There is no silicon channel, gate metal or fixed charge, and the layer was put at the interface by hand. The potentials have no explicit long-range electrostatics. PET-MAD's energies favour large dipoles more than r²SCAN's do, so it probably exaggerates differences between layers. The slab's free faces can set its gap. The melt's height is fixed by an assumed volume for each oxide, which the added thickness mostly repeats.", "note": "This is one small glass. Its step scatters from glass to glass by 0.6 to 1.2 V, depending on the layer, so only the mean of many is a prediction. A state's shares are as the DFT code divides it among the atoms, and another division would give other shares.", "zero_of_the_shifts": "The blank only adds HfO₂ to HfO₂, which should shift nothing, yet its vacuum step lies 0.21 ± 0.05 V from that of the stack with no layer, for an unknown cause. So the zero of these shifts is unsure by about that much, and those from the blank were mostly more negative than the measured ones.", "threshold_shift_of_all_cells_V": {"mean": -0.264, "standard_error": 0.068, "cells": 128, "mean_from_the_stack_with_no_layer": -0.051}, "r2SCAN": {"vacuum_step_hafnia_less_silica_eV": -0.055, "slab_gap_eV": 3.445, "highest_filled_state_shares": {"O": 0.96, "Si": 0.0, "Hf": 0.04, "Ta": 0.0}, "lowest_empty_state_shares": {"O": 0.51, "Si": 0.35, "Hf": 0.0, "Ta": 0.14}, "threshold_shift_V": -1.901, "largest_force_left_eV_per_angstrom": 0.076, "dopants": {"Ta": {"effective_coordination_number": 4.97, "oxygen_bond_angstrom": 1.929, "share_of_its_oxygens_on_Si": 0.55, "share_of_its_oxygens_on_Hf": 0.45}}, "Si_O_Si_bridges": 38, "oxygens_on_one_Si": 19, "O_O_bonds": 0}, "structure_from_the_learned_potentials": {"cell_angstrom": [10.5, 10.5, 28.0], "elements": "O O O O O Si O Si O O O O Si O Si O Si O Si O O O O Si O Si Si Si O Si O O O Si O Si Si O Si Si O O Si O O Si O Si O O O O O O O Si Si O O O O Si O O O O O O Si O O Si O O O O Hf O Hf Hf Hf Hf O O O O O O O Hf O O O O O O Hf O Hf Hf O O O O O O Hf O O O O Hf O Hf O O O Hf O Hf O O O O Hf O O O O O Hf Hf Hf O O Hf Hf O O Hf O Hf Hf Hf O Ta O O Ta O O O O O O O Ta Ta", "tags": "11101000101010011001111111101001000111111101001000110011101000000100001011211122222121222121112122121111212211212121222222112212221211111211211211111111111111", "positions_angstrom": [[4.035, 1.96, 10.045], [3.146, 7.999, 9.984], [9.087, 3.491, 18.273], [7.817, 4.798, 7.936], [0.918, 4.634, 11.37], [1.522, 1.25, 6.185], [5.402, 3.393, 7.679], [4.64, 0.647, 6.316], [7.137, 0.898, 13.42], [2.52, 8.545, 5.365], [4.238, 4.5, 9.759], [1.077, 5.396, 6.666], [4.21, 0.531, 9.334], [9.558, 6.74, 7.897], [8.636, 4.002, 6.78], [9.369, 0.765, 8.852], [4.32, 8.578, 11.041], [3.071, 0.876, 6.071], [10.462, 2.067, 8.539], [5.803, 7.847, 11.162], [3.551, 8.576, 12.448], [7.741, 6.803, 9.815], [4.672, 0.304, 13.696], [10.117, 3.871, 10.886], [1.956, 1.191, 13.548], [9.277, 2.992, 16.741], [6.111, 0.112, 14.48], [1.106, 8.886, 6.083], [9.064, 3.321, 12.02], [4.436, 5.568, 5.684], [0.708, 10.421, 5.622], [0.22, 2.626, 10.002], [4.964, 9.688, 5.683], [10.241, 6.297, 6.478], [1.336, 2.779, 5.58], [9.277, 8.018, 13.652], [7.166, 4.495, 15.385], [7.659, 1.415, 10.812], [4.359, 3.305, 10.871], [8.342, 0.32, 9.968], [6.419, 5.904, 15.158], [9.411, 4.898, 9.898], [2.011, 4.146, 6.212], [7.967, 9.314, 10.188], [1.316, 8.785, 7.709], [4.153, 4.334, 8.164], [3.294, 3.603, 12.029], [5.995, 3.208, 6.155], [0.04, 7.7, 5.7], [4.352, 5.691, 7.305], [9.003, 7.093, 14.942], [9.247, 9.554, 14.203], [7.597, 3.036, 6.049], [9.241, 5.176, 5.81], [2.781, 10.355, 9.016], [2.13, 4.67, 12.432], [7.41, 7.905, 10.954], [9.753, 3.099, 7.521], [8.252, 7.81, 12.342], [5.626, 4.54, 5.29], [3.855, 8.33, 7.604], [4.02, 8.399, 5.974], [4.667, 7.1, 5.238], [5.421, 1.825, 5.551], [1.115, 1.322, 7.73], [4.87, 10.017, 10.419], [2.792, 3.655, 7.565], [5.012, 0.698, 7.901], [2.661, 8.774, 8.626], [3.067, 4.83, 5.17], [5.845, 3.182, 11.552], [8.626, 5.834, 8.866], [0.541, 0.538, 17.126], [4.206, 2.294, 17.815], [2.278, 2.064, 22.828], [1.422, 4.258, 13.804], [3.989, 9.311, 18.311], [6.054, 0.414, 18.982], [7.528, 8.462, 22.402], [2.277, 5.875, 21.306], [0.528, 8.463, 22.404], [0.528, 3.211, 22.404], [7.528, 6.989, 21.014], [9.284, 0.244, 19.194], [0.527, 9.713, 20.819], [8.023, 9.539, 16.75], [0.529, 1.74, 21.014], [5.779, 7.317, 22.828], [0.528, 4.463, 20.821], [6.146, 7.61, 16.253], [9.276, 9.756, 22.775], [2.228, 8.302, 18.38], [2.255, 5.678, 19.147], [9.913, 1.483, 14.751], [9.277, 2.064, 22.827], [5.946, 8.517, 18.209], [4.029, 8.462, 22.405], [7.527, 1.739, 21.013], [6.153, 1.881, 17.587], [5.777, 5.875, 21.306], [3.76, 5.062, 17.082], [2.07, 3.187, 18.89], [5.637, 5.697, 19.21], [9.385, 8.23, 18.732], [2.278, 7.315, 22.83], [0.018, 8.816, 16.554], [5.777, 0.626, 21.303], [9.278, 7.315, 22.829], [0.447, 3.101, 16.688], [2.292, 0.279, 19.142], [4.026, 4.461, 20.822], [0.481, 9.57, 18.636], [7.527, 9.712, 20.818], [2.577, 6.588, 17.127], [4.026, 9.712, 20.82], [2.252, 9.283, 14.625], [2.275, 9.757, 22.778], [2.277, 0.626, 21.304], [0.528, 6.99, 21.015], [9.278, 0.627, 21.302], [5.778, 2.066, 22.828], [5.777, 4.507, 22.78], [2.214, 6.725, 15.101], [6.63, 3.842, 16.784], [7.528, 3.211, 22.404], [4.028, 1.739, 21.015], [9.298, 5.677, 19.243], [4.027, 6.988, 21.018], [7.526, 4.462, 20.821], [2.275, 4.506, 22.781], [7.391, 4.828, 18.695], [9.278, 5.876, 21.305], [7.692, 9.435, 18.778], [6.088, 3.25, 19.083], [6.991, 3.6, 14.003], [2.244, 1.673, 17.648], [4.147, 4.146, 18.772], [9.277, 4.505, 22.777], [3.473, 10.467, 16.771], [1.036, 2.587, 14.673], [5.778, 9.757, 22.777], [0.504, 4.536, 18.717], [9.482, 7.109, 16.946], [4.028, 3.211, 22.405], [2.691, 2.097, 15.688], [3.14, 0.385, 14.751], [0.307, 7.766, 13.063], [8.433, 1.587, 16.723], [7.34, 2.544, 12.507], [4.188, 7.82, 16.738], [2.704, 6.155, 12.464], [6.272, 9.035, 14.813], [7.589, 6.521, 17.364], [5.921, 1.008, 15.794], [0.551, 5.902, 17.17], [8.799, 4.191, 15.681], [9.517, 10.448, 15.892], [2.138, 7.664, 13.539]]}, "structure_after_r2SCAN": {"cell_angstrom": [10.5, 10.5, 28.0], "elements": "O O O O O Si O Si O O O O Si O Si O Si O Si O O O O Si O Si Si Si O Si O O O Si O Si Si O Si Si O O Si O O Si O Si O O O O O O O Si Si O O O O Si O O O O O O Si O O Si O O O O Hf O Hf Hf Hf Hf O O O O O O O Hf O O O O O O Hf O Hf Hf O O O O O O Hf O O O O Hf O Hf O O O Hf O Hf O O O O Hf O O O O O Hf Hf Hf O O Hf Hf O O Hf O Hf Hf Hf O Ta O O Ta O O O O O O O Ta Ta", "tags": "11101000101010011001111111101001000111111101001000110011101000000100001011211122222121222121112122121111212211212121222222112212221211111211211211111111111111", "positions_angstrom": [[4.058, 1.988, 10.072], [3.17, 8.025, 9.979], [9.201, 3.808, 18.058], [7.817, 4.798, 7.936], [1.126, 4.697, 11.098], [1.522, 1.25, 6.185], [5.402, 3.393, 7.679], [4.64, 0.647, 6.316], [7.201, 1.099, 13.289], [2.52, 8.545, 5.365], [4.252, 4.533, 9.74], [1.077, 5.396, 6.666], [4.208, 0.566, 9.332], [9.558, 6.74, 7.897], [8.636, 4.002, 6.78], [9.388, 0.765, 8.789], [4.388, 8.619, 10.983], [3.071, 0.876, 6.071], [10.462, 2.067, 8.539], [5.834, 7.851, 11.099], [3.677, 8.757, 12.401], [7.765, 6.813, 9.807], [4.691, 0.583, 13.494], [10.262, 3.931, 10.815], [1.913, 1.456, 13.272], [9.364, 3.29, 16.53], [6.112, 0.35, 14.3], [1.106, 8.886, 6.083], [9.255, 3.437, 12.001], [4.436, 5.568, 5.684], [0.708, 10.421, 5.622], [0.27, 2.616, 9.984], [4.964, 9.688, 5.683], [10.241, 6.297, 6.478], [1.336, 2.779, 5.58], [9.369, 8.218, 13.515], [7.286, 4.822, 15.16], [7.793, 1.535, 10.735], [4.428, 3.356, 10.865], [8.355, 0.367, 9.913], [6.539, 6.218, 14.902], [9.462, 4.901, 9.844], [2.011, 4.146, 6.212], [7.919, 9.377, 10.11], [1.316, 8.785, 7.709], [4.153, 4.334, 8.164], [3.423, 3.754, 12.047], [5.995, 3.208, 6.155], [0.04, 7.7, 5.7], [4.352, 5.691, 7.305], [9.108, 7.35, 14.832], [9.373, 9.785, 13.972], [7.597, 3.036, 6.049], [9.241, 5.176, 5.81], [2.789, 10.363, 9.011], [2.238, 4.867, 12.263], [7.435, 7.963, 10.901], [9.753, 3.099, 7.521], [8.299, 7.939, 12.261], [5.626, 4.54, 5.29], [3.855, 8.33, 7.604], [4.02, 8.399, 5.974], [4.667, 7.1, 5.238], [5.421, 1.825, 5.551], [1.115, 1.322, 7.73], [4.938, 10.035, 10.339], [2.792, 3.655, 7.565], [5.012, 0.698, 7.901], [2.661, 8.774, 8.626], [3.067, 4.83, 5.17], [5.954, 3.277, 11.428], [8.626, 5.834, 8.866], [0.662, 0.848, 16.799], [4.319, 2.626, 17.493], [2.421, 2.443, 22.535], [1.397, 4.561, 13.589], [4.083, 9.668, 18.048], [6.175, 0.773, 18.73], [7.671, 8.841, 22.108], [2.419, 6.254, 21.013], [0.67, 8.842, 22.111], [0.671, 3.59, 22.11], [7.671, 7.368, 20.72], [9.423, 0.611, 18.883], [0.67, 10.092, 20.526], [8.094, 9.839, 16.476], [0.671, 2.119, 20.72], [5.922, 7.696, 22.534], [0.671, 4.842, 20.528], [6.237, 7.906, 16.036], [9.418, 10.135, 22.481], [2.351, 8.641, 18.149], [2.405, 6.006, 18.868], [9.885, 1.79, 14.504], [9.42, 2.443, 22.534], [6.047, 8.874, 17.958], [4.171, 8.84, 22.111], [7.67, 2.118, 20.72], [6.28, 2.221, 17.332], [5.92, 6.254, 21.012], [3.926, 5.402, 16.816], [2.209, 3.517, 18.606], [5.76, 6.047, 18.921], [9.476, 8.595, 18.54], [2.42, 7.694, 22.536], [0.082, 9.106, 16.377], [5.92, 1.005, 21.01], [9.42, 7.694, 22.536], [0.53, 3.394, 16.446], [2.423, 0.63, 18.842], [4.168, 4.84, 20.529], [0.593, 9.927, 18.369], [7.67, 10.091, 20.524], [2.717, 6.906, 16.927], [4.168, 10.09, 20.527], [2.156, 9.537, 14.359], [2.418, 10.136, 22.484], [2.42, 1.005, 21.011], [0.671, 7.369, 20.721], [9.42, 1.006, 21.009], [5.92, 2.445, 22.535], [5.92, 4.886, 22.486], [2.338, 6.949, 14.901], [6.732, 4.177, 16.552], [7.67, 3.59, 22.111], [4.171, 2.118, 20.721], [9.449, 6.057, 18.894], [4.17, 7.367, 20.724], [7.668, 4.841, 20.527], [2.417, 4.885, 22.487], [7.495, 5.162, 18.435], [9.421, 6.255, 21.011], [7.799, 9.788, 18.515], [6.19, 3.579, 18.838], [7.095, 3.852, 13.83], [2.374, 2.014, 17.345], [4.268, 4.462, 18.499], [9.42, 4.884, 22.484], [3.509, 10.764, 16.457], [1.027, 2.859, 14.408], [5.921, 10.136, 22.483], [0.637, 4.838, 18.436], [9.595, 7.371, 16.845], [4.17, 3.59, 22.112], [2.722, 2.379, 15.363], [3.102, 0.623, 14.478], [0.354, 7.91, 12.857], [8.502, 1.898, 16.521], [7.472, 2.718, 12.408], [4.289, 8.158, 16.489], [2.788, 6.357, 12.245], [6.312, 9.278, 14.556], [7.671, 6.846, 17.145], [5.994, 1.233, 15.614], [0.714, 6.199, 16.918], [8.908, 4.51, 15.479], [9.593, 10.718, 15.653], [2.189, 7.856, 13.358]]}, "run_times": ["melt and quench of 2 cells with the learned potential PET-MAD, 64 runs (158 atoms): 1,997 to 5,531 s each on 4 vCPUs (AMD EPYC, Intel Xeon).", "r²SCAN relaxation, 128 runs (158 atoms): 118 to 1,079 s each on 16 vCPUs (AMD EPYC, Intel Xeon).", "HSE06 single point, 4 runs (158 atoms): 459 to 984 s each on 16 vCPUs (AMD EPYC, Intel Xeon)."]}